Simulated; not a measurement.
{"material": "amorphous Sb₃₀Ge₁₁Se₅₉", "family": "infrared chalcogenide glasses", "design": {"base": "Se", "second": "Sb", "second_percent": 30, "third": "Ge", "third_percent": 11, "fourth": null, "fourth_percent": 0}, "nominal_atomic_percent": {"Ge": 11.0, "Sb": 30.0, "Se": 59.0}, "method": "A learned potential (a NEP) cooled 6 melts of about 100 atoms (starting temperature 1200 K) at 0.7 K/ps, under 0.3 GPa, and another, PET-MAD, annealed them. r²SCAN+rVV10 then relaxed each glass's atoms and volume at 0 K. The melts were cooled under a load, which was chosen to bring six trial glasses near their measured densities. So fast a quench leaves more disorder than a real glass has, and the composition may really crystallise or unmix. VASP then calculated the cells in r²SCAN+rVV10 at one k-point, without spin. A cell counts as relaxed if no force is over 0.15 eV/Å. A learned potential proposes how the ions follow a strain or a field, and directions in which it slides are pinned. That can leave one cell's modulus a fifth too high. The moduli are Voigt's averages, an upper bound. Neighbours are counted within 0.4 Å of the sum of their covalent radii but not across four-membered rings, and their means are over the atoms. The mean bond length averages each kind of bond's median. The formation energy is from the elements' crystals and molecules, whose runs had their own cutoff and k-meshes, with no correction. The electrons' responses are plain r²SCAN's. The spectrum is of independent electrons on a finer mesh, with the empty bands raised by HSE06's shift. Tauc's line is fitted where α is 100,000 to 400,000 per cm. The index is at 1550 nm, from that spectrum alone. The index leaves out the defects' absorption, below the Tauc gap or under 0.25 eV in r²SCAN. A nearly gapless cell's index can be a fifth from the others'.", "check_against_measurements": {"summary": "Against measurements on chalcogenide films and glasses, this method's mean error, and its root-mean-square error in a change, were: density 3% low and 4% (32 cases, and 1 with no value); Young's modulus 14% low and 20% (32 cases); index 7% high and 11% (18 cases); dielectric constant κ 4% high and 24% (8 cases, and 2 with no value); Tauc gap 22% low and 29% (27 cases). Over amorphous materials of all sorts, they were 1% high and 2% for 50 bond lengths, and 1% high and 13% for 53 coordination numbers. Between like materials the Tauc gap did no better than predicting no change. There were too few cases to judge dielectric constant κ. No formation energy or thermal conductivity was compared.", "properties": {"density": {"bar": "met", "least_change_taken_as_resolved": "10%"}, "Young's modulus": {"bar": "missed, with an error in a change of 20%, against a bar of 13% and 44% for predicting no change", "least_change_taken_as_resolved": "22%"}, "refractive index": {"bar": "missed, with an error in a change of 11%, against a bar of 3.5% and 22% for predicting no change", "least_change_taken_as_resolved": "13%"}, "mean bond length": {"bar": "missed, with an error in a change of 2.7% among films, against a bar of 2% and 22% for predicting no change", "least_change_taken_as_resolved": "4%"}, "mean coordination number": {"bar": "missed, with an error in a change of 13% (15% among films), against a bar of 10% and 69% for predicting no change", "least_change_taken_as_resolved": "17%"}}, "failed": {"Tauc gap, between like materials": "an error in a change of 29%, against a bar of 9% and 24% for predicting no change"}}, "remarks": ["Tauc's line is fitted to the cells' mean r²SCAN spectrum of independent electrons, raised by that much, where α is 100,000 to 400,000 cm⁻¹."], "density_g_per_cm3": {"mean": 4.899, "standard_error": 0.032, "cells": 6}, "youngs_modulus_gpa": {"mean": 17.959, "standard_error": 0.897, "cells": 6}, "refractive_index": {"mean": 3.08, "standard_error": 0.055, "cells": 4}, "static_dielectric_constant": {"mean": 18.356, "standard_error": 1.695, "cells": 4}, "tauc_gap_ev": {"mean": 1.364, "standard_error": 0.01, "cells": 4}, "mean_coordination": {"mean": 2.553, "standard_error": 0.011, "cells": 6}, "mean_bond_length_angstrom": {"mean": 2.568, "standard_error": 0.003, "cells": 6}, "formation_energy_ev_per_atom": {"mean": -0.178, "standard_error": 0.004, "cells": 6}, "reuss_lower_bound_on_youngs_modulus_gpa": 16.074, "neighbours": {"Ge": {"Ge": {"number": 0.091, "median_distance_angstrom": 2.605}, "Sb": {"number": 0.045, "median_distance_angstrom": 2.716}, "Se": {"number": 3.712, "median_distance_angstrom": 2.383}}, "Sb": {"Sb": {"number": 0.356, "median_distance_angstrom": 2.941}, "Se": {"number": 2.683, "median_distance_angstrom": 2.636}}, "Se": {"Ge": {"number": 0.692, "median_distance_angstrom": 2.383}, "Sb": {"number": 1.364, "median_distance_angstrom": 2.636}}}, "spectrum": {"note": "Near and below the gap it includes the defect states that so fast a quench leaves.", "photon_energy_ev": [0.4, 0.9, 1.4, 1.9, 2.4, 2.9, 3.4, 3.9, 4.4], "epsilon_2": [0.0, 0.001, 0.887, 2.763, 6.217, 9.18, 10.954, 11.889, 11.396]}, "notes_on_the_results": {"remarks": ["HSE06's highest filled and lowest empty levels at Γ, which may be a defect's, lie 1.24, 1.17, 1.51, 1.20 eV apart in the cells. It puts the six levels on each side of the gap 0.41 eV further apart, on average, than r²SCAN does.", "The cells' own indices are 3.235, 2.996, 3.059, 3.023, and those cells' mean density is 4.888 g/cm³."]}, "run_times": ["melt and quench on a learned NEP in LAMMPS, and an anneal on PET-MAD-S 1.6, 6 runs (100 atoms): 703 to 1,019 s each on 4 vCPUs (AMD EPYC, Intel Xeon).", "r²SCAN+rVV10 relaxation in VASP, 6 runs (100 atoms): 694 to 2,453 s each on 16 vCPUs (AMD EPYC, Intel Xeon).", "r²SCAN response to a field in VASP, 4 runs (100 atoms): 1,309 to 2,782 s each on 16 vCPUs (AMD EPYC, Intel Xeon).", "r²SCAN+rVV10 force constants in VASP, 4 runs (100 atoms): 508 to 839 s each on 16 vCPUs (AMD EPYC, Intel Xeon).", "r²SCAN+rVV10 elastic constants in VASP, 6 runs (100 atoms): 622 to 2,221 s each on 16 vCPUs (AMD EPYC, Intel Xeon).", "HSE06 levels in VASP, 4 runs (100 atoms): 199 to 405 s each on 16 vCPUs (AMD EPYC).", "r²SCAN optical spectrum in VASP, 4 runs (100 atoms): 424 to 895 s each on 16 vCPUs (AMD EPYC, Intel Xeon)."]}